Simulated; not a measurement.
{"formula": "Ca4YS5", "space_group": "I4/mmm", "property": "optical response and colour of a metal", "method": {"name": "r²SCAN", "program": "dft", "known_error": "In our tests on 21 metals, its reflectance near 633 nm missed the measured one by 4 percentage points in the median, but by 19 to 28 in copper, TiN and AuAl₂, and in an earlier test by 38 in VN."}, "notes": ["The spectrum is that of independent particles, without local fields or spin–orbit coupling. The free electrons' damping isn't calculated, but taken as 0.1 eV. The transitions between bands are smeared by 0.1 eV, and their lifetimes, which would smooth peaks and dips, are left out.", "A reflectance is a flat surface's at normal incidence, and the colour is that of its mirror reflection in daylight. They and ε are means over polarisations. The film is free-standing and has that mean ε, and the sunlight is AM1.5G. The sphere is far smaller than the wavelength, and a value for a range is a mean over photon energy. The dip is the lowest clear local minimum from 390 to 750 nm, and its place is only rough.", "The lowest plasmon is taken as the first energy at which ε₁ rises through zero with an ε₂ under 2, or under 5 if that zero is sharp. The strongest peak of energy loss can lie far higher."], "values": {"unscreened_plasma_energy_of_free_electrons_eV": 2.69, "least_unscreened_plasma_energy_over_polarisations_eV": 0.85, "polarisation_of_plasmon_and_onset": "across c", "lowest_plasmon_eV": 1.43, "interband_onset_eV": 3.79, "width_of_clear_window_above_plasmon_eV": 2.36, "reflectance_percent": {"450 nm": 12, "550 nm": 8, "633 nm": 5, "650 nm": 4}, "permittivity_at_633_nm": {"ε1": 2.4, "ε2": 0.42}, "dip_in_reflectance": {"wavelength_nm": 670, "reflectance_percent": 3}, "interband_ε2": {"0.5 eV": 0.02, "0.75 eV": 9.0, "1 eV": 5.5, "1.25 eV": 1.8, "1.5 eV": 1.0, "2 eV": 0.35, "3 eV": 0.08, "5 eV": 4.4}, "colour_CIELAB": {"L*": 34, "a*": -2, "b*": -11, "C*": 11}, "sunlight_absorbed_by_an_opaque_piece_percent": 70, "daylight_through_a_10_nm_film_percent": 94, "width_of_hyperbolic_range_eV": 0.46, "absorption_of_a_small_sphere_in_water_um2_per_um3": {"400 to 700 nm": 1.8, "700 to 1350 nm": 24}, "mean_interband_ε2_from_800_to_2500_nm": 4.1}, "structure": {"cell": {"a": 3.989, "c": 28.32}, "sites": [["Ca", "4e", 0, 0, 0.1997], ["Ca", "4e", 0, 0, 0.4003], ["Y", "2a", 0, 0, 0], ["S", "2b", 0, 0, 0.5], ["S", "4e", 0, 0, 0.0981], ["S", "4e", 0, 0, 0.3004]], "relaxed_in": "r²SCAN", "starting_structure": "a calculated one from the Alexandria database"}, "ground_state": {"method": "r²SCAN", "program": "dft", "energy_above_hull_meV_per_atom": 10, "magnetic_order": "none"}, "notes_on_the_results": {"notes": ["The free electrons' plasma energy is 2.69 eV (3.2 across c and 0.9 along c). The plasmon is given for light polarised across c, where the crystal conducts best. With the transitions between bands, the lowest plasmon lies at 1.43 eV, where that polarisation's ε₁ rises through zero and ε₂, with the free electrons' part, is 0.45. By axis, the lowest plasmons are: 1.43 eV across c and none under 8 eV (a zero at 0.20 eV is too damped) along c.", "Up to 8 eV, the mean ε₂ of the transitions between bands has local peaks of 14 at 0.8 eV and 7.2 at 6.8 eV. For light polarised across c, the ε₂ of the transitions between bands first reaches 1 at 3.79 eV. It stays under 1 from the plasmon up to 3.79 eV, which is a clear window of 2.36 eV.", "Between 0.5 and 5 eV, a small sphere of it in water absorbs with its most prominent peak at 1.11 eV, where its cross-section for each volume is 99 μm² per μm³ and ε is −3.4 + 0.83i for the polarisation that absorbs most. The sphere's plasmon needs ε₁ near −3.5 and a small ε₂.", "From 0.3 eV, the lowest energy that is looked at, to 0.76 eV the crystal is hyperbolic: ε₁ is negative for one polarisation and positive for another, and in both larger in size than ε₂. The loss matters least at 0.66 eV, where ε is −19 + 3.6i across c and 30 + 5.3i along c. Its upper end is set by the positive ε₁, and just beyond it ε is 31 + 33i along c."]}, "run_times": {"this_property": ["r²SCAN single point with independent-particle optics (10 atoms, 256 k-points, 128-point k-mesh for the optics, 131 bands, k·p interpolation between the k-points): 70 s on 4 vCPUs (AMD EPYC)."]}}